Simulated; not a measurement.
{"formula": "SrLaAg2Ge2", "space_group": "P-3m1", "property": "electron–phonon coupling and superconductivity", "method": {"name": "Harmonic phonons and their coupling to the electrons by linear response in r²SCAN, without spin–orbit coupling, and then the isotropic Eliashberg equations, with an assumed μ* of 0.13, the conventional value (arXiv:cond-mat/9604124), which we take at the phonons' root mean square energy", "program": "dft", "known_error": "In our tests on 39 superconductors it gave 0.3 to 5.5 times the measured transition temperature, and typically 1.3 times, on 20 its λ was typically 1.5 times the value inferred from experiment, and a few metals that hardly superconduct, or don't, got transitions of up to 12 K."}, "notes": ["The mesh of phonons stands for a supercell 12 Å wide. The electrons' smearing of 0.4 eV, with which the phonons were calculated, can hide a weak charge-density wave. For the sums over the Fermi surface, the phonons and their coupling were interpolated onto a much denser mesh.", "A transition temperature of zero means that none was found down to 0.1 K.", "Our own script gets the gap at 0 K, which is Δ and not 2Δ, from the isotropic transition by Mitrović's fit, the coherence length from that gap, and the penetration depth from λ and the plasma energy, as means over directions for a crystal without defects."], "caution": "Some of these results are doubtful; see the notes after them.", "values": {"electron_phonon_coupling_lambda": 0.38, "lambda_by_the_element_that_moves": {"Sr": 0.05, "La": 0.07, "Ag": 0.13, "Ge": 0.13}, "three_lowest_branches_share_of_lambda_percent": 28, "most_strongly_coupled_share_of_the_zone_that_gives_half_of_lambda_percent": 27, "superconducting_temperature_K": 0.12, "superconducting_temperature_at_other_mu_star_K": {"0.10": 0.33, "0.16": 0}, "superconducting_temperature_anisotropic_K": 0.14, "superconducting_temperature_by_mcmillans_formula_K": 0.15, "superconducting_temperature_by_allen_and_dynes_formula_K": 0.15, "superconducting_gap_meV": 0.019, "london_penetration_depth_nm": 79, "coherence_length_nm": 3400, "sommerfeld_coefficient_with_phonon_enhancement_mJ_per_K2_per_mol_of_formula_units": 9.0, "states_of_both_spins_at_fermi_level_per_eV_per_atom": 0.46, "plasma_energy_eV": 2.9, "root_mean_square_fermi_speed_1e6_m_per_s": 0.42, "coupling_weighted_logarithmic_mean_phonon_energy_meV": 10, "coupling_weighted_root_mean_square_phonon_energy_meV": 13, "lambda_times_mean_square_phonon_energy_meV2": 63, "phonon_energy_below_which_half_of_lambda_lies_meV": 10, "highest_phonon_energy_meV": 26}, "structure": {"cell": {"a": 4.497, "c": 8.563}, "sites": [["Sr", "1a", 0, 0, 0], ["La", "1b", 0, 0, 0.5], ["Ag", "2d", "1/3", "2/3", 0.251], ["Ge", "2d", "1/3", "2/3", 0.7314]], "relaxed_in": "r²SCAN", "starting_structure": "a guess, made by putting other elements into another crystal's structure, and relaxing or resizing it with learned potentials"}, "ground_state": {"method": "r²SCAN", "program": "dft", "energy_above_hull_meV_per_atom": 8, "magnetic_order": "none"}, "notes_on_the_results": {"notes": ["The density of states is averaged over much less than 0.1 eV, and a mean over that range differs from it.", "The anisotropic transition temperature is from equations that let the gap vary over the Fermi surface, and follow the density of states away from the Fermi level. At a quarter of that temperature, the middle 90% of the states at the Fermi level have gaps of 0.016 to 0.025 meV, a spread of 46% of their mean. With a transition under 1 K, that spread is unsure, and isn't among the values.", "With an eighth of the points on the mesh for the Fermi surface, λ comes out within 1%, and the transition within 0.1 K. The full mesh's density of states is within 3% of the converged one. The phonons' own mesh wasn't refined. The phonons were calculated directly at none of the wavevectors that would double the primitive cell, so an instability there could be missed."]}, "run_times": {"this_property": ["r²SCAN single point, 2 runs (6 atoms): 3 s (75 k-points) and 8 s (726 k-points) on 4 vCPUs (AMD EPYC).", "r²SCAN relaxation (6 atoms, 375 k-points, 5 steps): 10 s on 4 vCPUs (AMD EPYC).", "r²SCAN DFPT electron–phonon coupling with its ground state, Boltzmann resistivity and Eliashberg equations (6 atoms, 243 k-points, 9-point q-mesh, 4,608-point fine k- and q-mesh): 16 min on 60 vCPUs (Intel Xeon).", "Together these used 16 vCPU-hours."]}}